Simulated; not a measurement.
{"formula": "Sr2CeZnS5", "space_group": "Cmc2_1", "property": "spin–orbit splittings at the band edges", "method": {"name": "r²SCAN with spin–orbit coupling", "program": "dft", "known_error": "In our tests on 11 semiconductors with no atom heavier than tellurium, r²SCAN's split-off energies were typically 5% under the measured ones (in Carrier and Wei, arXiv:cond-mat/0403409), while its gaps are usually too narrow, and its spin splittings have had only one test against measurement (Sakano et al., arXiv:1205.3005)."}, "notes": ["The bands, and so the gap, were made self-consistent with spin–orbit coupling, with no atom moved.", "Coordinates of k are in the reciprocal axes of the conventional cell.", "The remaining notes are on the crystal's structure and ground state.", "r²SCAN leaves the 4f electron of trivalent Ce at the Fermi level, which can make an insulator a metal. A partly filled 4f shell has several states in r²SCAN, and a calculation can end in one that is up to 0.1 eV per atom above the lowest."], "caution": "The crystal's structure or ground state is in some doubt; see the notes after the results.", "values": {"r²SCAN_gap_without_the_coupling_eV": 0.92, "r²SCAN_gap_with_the_coupling_eV": 0.8, "valence_top_at": "Γ", "conduction_bottom_at": "near k = (0.5, 0.5, 0.17)", "valence_spin_splitting_meV": 0, "valence_spin_splitting_coefficient_α_eV_Å": "under 0.05", "conduction_spin_splitting_meV": 1}, "structure": {"cell": {"a": 4.054, "b": 17.418, "c": 12.36}, "sites": [["Sr", "4a", 0, 0.1069, 0], ["Sr", "4a", 0, 0.1206, 0.3612], ["Ce", "4a", 0, 0.2055, 0.6632], ["Zn", "4a", 0, 0.4462, 0.2451], ["S", "4a", 0, 0.049, 0.6463], ["S", "4a", 0, 0.2909, 0.015], ["S", "4a", 0, 0.3101, 0.3126], ["S", "4a", 0, 0.3574, 0.6769], ["S", "4a", 0, 0.4982, 0.9099]], "relaxed_in": "r²SCAN", "starting_structure": "a calculated one from the Alexandria database"}, "ground_state": {"method": "r²SCAN", "program": "dft", "energy_above_hull_meV_per_atom": 35, "magnetic_order": "none"}, "notes_on_the_results": {"notes": ["Without the coupling, neither edge is a threefold level that lies clear of the other bands, so no split-off energy is given.", "Spins at the valence edge: the band's two branches lie within 1 meV of each other. Near Γ they have no splitting that is linear in k, or one with a coefficient under 0.05 eV Å. The fit gives about 0.008, which is too small to be resolved here.", "Spins at the conduction edge: the band's two branches lie within 1 meV of each other. At the zone-boundary point k = (0.5, 0.5, 0) the level is fourfold, or nearly, so no one linear coefficient describes it.", "The remaining notes are on the crystal's structure and ground state.", "At its size, the gap in r²SCAN is typically 20 to 40% too narrow, by our tests, and can be under half the real one.", "Its Ce comes out tetravalent, with no moment, which is doubtful in a compound without N, O, F or Cl: in our tests Ce was trivalent in all 30 such compounds that had a gap and a measured structure, though most of their formulas ask for that. So the real crystal, if it exists, may have moments on Ce, and then a narrower gap or none, whatever the method's usual error."]}, "run_times": {"this_property": ["r²SCAN+SOC single point with band energies (18 atoms, 40 k-points, with a search for the band edges over many further k-points): 2.9 min on 16 vCPUs (Intel Xeon)."]}}